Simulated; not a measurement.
{"formula": "Pd3P2S8", "space_group": "P-3m1", "property": "point defect", "of": {"defect": "interstitial Cu"}, "method": {"name": "r²SCAN+rVV10 supercell at one k-point, searched from several starting structures in PBEsol, corrected for its size, and set against HSE06's band edges", "program": "VASP 6.6.1, with our DFT code for the band edges and the permittivity, and pydefect 0.10.1 for the correction", "known_error": "This sort of defect wasn't checked systematically, but donors' levels deeper than 0.1 eV were 0.4 eV from measured ones on average, and anion vacancies' 0.6 eV; formation energies were 0.5 eV off for Schottky and Frenkel pairs, nearly all in halides, and a like calculation of neutral oxygen vacancies was 0.8 eV off."}, "notes": ["Charges from +3 to −3 were calculated, in a supercell of 52 atoms whose images lie 10.0 Å apart. There, at one mean-value k-point, away from Γ, VASP relaxed 17 defect structures with PBEsol, and then, with r²SCAN+rVV10, the best at each charge that the defect held. A relaxation stops, often at its first step in the second functional, once it is predicted to gain under 4 meV more in the first or 8 meV in the second, and that gain is counted. One that runs out of steps may have up to 50 meV left. The size correction (after Kumagai and Oba) uses a static permittivity of 6.9 to 8.1 by axis.", "Where Cu has a partly filled d or f shell, its levels are less sure, since r²SCAN misplaces such a shell. This method has missed carriers that trap themselves on low-spin Co in its oxides, so it may miss one on Pd here, and a level near a band edge may in truth be deeper.", "The remaining notes are on the crystal's structure and ground state.", "The gap in r²SCAN+rVV10 is typically 20 to 30% too narrow, by our tests."], "caution": "Some of these results are doubtful; see the notes after them.", "values": {"host_band_gap_eV": 2.6, "stable_charges": [1, 0], "transition_levels": [{"charges": "+1/0", "above_valence_band_eV": 1.97, "below_conduction_band_eV": 0.62}], "formation_energy_with_fermi_level_at_valence_band_top_eV": {"+1": -0.4, "0": 1.58, "-1": 4.99, "-2": 7.44}, "formation_energy_with_fermi_level_in_mid_gap_eV": 0.9, "growth_for_these_energies": {"favours_the_defect": "most", "chemical_potentials_from_elements_at_0_K_eV": {"Cu": -0.56}, "in_equilibrium_with": ["solid PdPS from the Materials Project", "solid PdS from the Materials Project", "solid Cu₃PS₄ from the Materials Project"]}, "unpaired_electrons": {"+1": 0, "0": 1}, "capture_of_a_carrier": {"charge_before": 0, "captures": "hole", "zero_phonon_line_eV": 1.97, "relaxation_energy_eV": 0.1, "mean_phonon_energy_meV": 37, "huang_rhys_factor": 2.8, "classical_barrier_to_nonradiative_capture_eV": 8.46, "emission_peak_if_radiative_eV": 1.87, "emission_width_at_300_K_eV": 0.19}}, "structure": {"cell": {"a": 6.882, "c": 7.242}, "sites": [["Pd", "3e", 0.5, 0, 0], ["P", "2d", "1/3", "2/3", 0.3333], ["S", "2d", "1/3", "2/3", 0.5972], ["S", "6i", 0.1794, 0.8206, 0.1872]], "relaxed_in": "r²SCAN+rVV10", "starting_structure": "a measured one from the Crystallography Open Database"}, "ground_state": {"method": "r²SCAN+rVV10", "program": "our DFT code", "energy_above_hull_meV_per_atom": 0, "magnetic_order": "none"}, "notes_on_the_results": {"notes": ["Aligned by the mean electrostatic potential, HSE06's valence-band top lies 0.57 eV below r²SCAN+rVV10's, and its conduction-band bottom 0.36 eV above r²SCAN+rVV10's, whose gap is 1.67 eV with the supercell's settings. Unless it is said below, a deep level stays put while those edges move, so its depth changes by that edge's shift.", "No negative state was found to be stable in the gap (though the crossing (0/−2) lies only 0.34 eV inside the conduction band).", "At a charge of +1, it has 3 S at 2.20 to 2.25 Å. At a charge of 0, with one unpaired electron and 53% of the atoms' spin on two Pd, it has 3 S at 2.20 to 2.24 Å.", "From its element at 0 K, whatever else that would form, it costs 0.56 eV less.", "At a charge of 0 the defect can capture a hole from the valence-band top, which frees 1.97 eV. The atoms then move, by 1.1 amu^½ Å in mass-weighted distance, and give 0.10 eV to phonons, so the emission peaks at 1.87 eV. Of that relaxation, 0.02 eV is the correction for the cell's size, mostly for the ions' polarisation beyond it. The motion and its forces are only those within the cell. By the forces that set off that motion, the phonons' mean energy is 37 meV, and so the Huang–Rhys factor is 2.8. That makes the band 0.15 eV wide at half its height in the cold, and 0.19 eV at 300 K. The two states' parabolas cross 8.5 eV up, which is the classical barrier to capture without light. Any error in HSE06's gap passes into these energies. Stiff modes rule the phonons' mean energy, so the Huang–Rhys factor is a lower bound. In our tests in GaN, this method's emission peaks were 0.15 to 0.9 eV too low.", "With the Fermi level at the valence-band top, the formation energy is 11.18 eV at a charge of −3. By these runs that charge is never stable, and in a larger cell the defect may not keep it.", "With the Fermi level less than 0.40 eV above the valence-band top its energy is below zero, so it would form until it had pushed the Fermi level back.", "At a charge of −1 and −2, where it isn't stable, the last carriers may be the band's own, which only so small a cell holds near the defect. Each charge's spin was chosen in PBEsol, at a k-point that splits degenerate levels, so a higher one may be the true one. Only its likeliest places were calculated, so a lower one may have been missed. Only the nearest neighbours are listed, so longer bonds may be left out. In such a compound of Pd, HSE06's gap may be too wide as well as too narrow, and the levels' depths err with it. The edges' error also passes into the formation energies of charged states, and of those with a shallow or localised carrier."]}, "run_times": {"this_property": ["Our DFT code, r²SCAN single point, 2 runs (13 atoms): 10 s (48 k-points) and 12 s (144 k-points) on 4 vCPUs (AMD EPYC).", "Our DFT code, r²SCAN single point with band energies, 3 runs (13 atoms): from 9 s (48 k-points, bands at 19 k-points) to 13 s (48 k-points, bands at 40 k-points) on 4 vCPUs (AMD EPYC), summing to 33 s.", "Our DFT code, HSE06 single point (13 atoms, 48 k-points): 34 s on 16 vCPUs (AMD EPYC).", "Our DFT code, r²SCAN DFPT Γ-point phonons, permittivity and Born charges with their ground state (13 atoms, 4×4×4 k-mesh, further k-points of its own for the field's response): 40 s on 16 vCPUs (AMD EPYC).", "pydefect, finite-size charge corrections, 25 runs: 2 to 3 s each on 4 vCPUs, summing to 53 s.", "Its runs, timed or not, include those on the perfect crystal, and any on an element, but not those behind its hull of competing phases."]}}